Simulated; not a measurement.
{"formula": "FeAgSb6", "space_group": "C2/m", "property": "magnetic ordering temperature, exchange couplings and magnons", "method": {"name": "r²SCAN linear response, with a classical Monte Carlo", "program": "The DFT code and UppASD 6.0.2"}, "notes": ["The spins are turned slightly, with all the electrons free to relax, and the energy is mapped on E = −Σ J e·e over pairs of unit vectors, so a positive J favours parallel spins.", "The Curie–Weiss temperature is much rougher than an ordering temperature, and can have the wrong sign where couplings compete.", "A coupling's neighbours are the number of such pairs that an atom of its first site has, on average.", "The values leave out spin–orbit coupling.", "The remaining notes are on the crystal's structure and ground state.", "r²SCAN puts the magnetic metals Cr, Fe and Co too low in energy beside many of their compounds, so one that has been made can seem unstable, most of all where that element is among its competing phases.", "r²SCAN+rVV10 can give a metal moments that are too large, or that the real one lacks, and can choose the wrong order."], "caution": "Some of these results are doubtful; see the notes after them.", "values": {"curie_temperature_K": 50, "mean_field_temperature_K": 64, "curie_weiss_temperature_K": 64, "model_keeps_the_order": true, "magnon_bandwidth_meV": 74, "mean_spins_with_what_they_induce_μB": {"Fe": 0.7}, "chief_couplings": [{"pair": "Fe–Fe", "distance_Å": 4.63, "neighbours": 2, "J_meV": -0.09}, {"pair": "Fe–Fe", "distance_Å": 6.59, "neighbours": 2, "J_meV": 3.02}, {"pair": "Fe–Fe", "distance_Å": 6.74, "neighbours": 2, "J_meV": 1.82}, {"pair": "Fe–Fe", "distance_Å": 8.05, "neighbours": 2, "J_meV": -1.0}, {"pair": "Fe–Fe", "distance_Å": 8.05, "neighbours": 2, "J_meV": 0.31}, {"pair": "Fe–Fe", "distance_Å": 8.17, "neighbours": 2, "J_meV": -0.4}, {"pair": "Fe–Fe", "distance_Å": 8.17, "neighbours": 2, "J_meV": 0.14}, {"pair": "Fe–Fe", "distance_Å": 9.39, "neighbours": 2, "J_meV": 0.88}, {"pair": "Fe–Fe", "distance_Å": 9.45, "neighbours": 2, "J_meV": 1.38}, {"pair": "Fe–Fe", "distance_Å": 15.04, "neighbours": 2, "J_meV": -0.45}]}, "structure": {"cell": {"a": 13.175, "b": 9.257, "c": 9.393, "beta": 134.16}, "sites": [["Fe", "4e", 0.25, 0.25, 0], ["Ag", "4f", 0.25, 0.25, 0.5], ["Sb", "4i", 0.1387, 0, 0.2888], ["Sb", "4i", 0.176, 0, 0.0194], ["Sb", "8j", 0.0164, 0.3441, 0.8599], ["Sb", "8j", 0.1527, 0.1591, 0.6702]], "relaxed_in": "r²SCAN+rVV10", "starting_structure": "a calculated one from the Alexandria database"}, "ground_state": {"method": "r²SCAN+rVV10", "program": "dft", "energy_above_hull_meV_per_atom": 95, "magnetic_order": "ferromagnetic"}, "notes_on_the_results": {"notes": ["In this calculation it is a metal.", "All of one atom's couplings add up to: Fe +16.6 meV. The model fades them out between 12 and 24 Å, and each sum is of the faded ones, though the chief couplings are given whole. Couplings that aren't listed change these sums markedly.", "In the model this order is stable against every small turn, so no spiral, canting or other order lies lower.", "Moments this small change their size as they turn, which the model leaves out, so the temperatures may be wrong by a factor of two or more.", "The magnons are from linear spin-wave theory without anisotropy, and the stiffness D of ħω = Dq² is 519 meV Å², the geometric mean of three principal values that run from 180 to 1000. That is an exchange stiffness A of 0.71 pJ/m. But the long waves depend too much on distant couplings for that to be given as a value. The higher magnons would be broadened by the electrons' spin flips. The model holds these small moments at a fixed size, so its magnons may be far off.", "The response is on a k-mesh of 216 points, with a smearing of 0.1 eV.", "A metal's distant couplings converge slowly. In our test on 142 metals of up to 16 atoms, by the force theorem, a k-mesh 1.5 times as fine, with the couplings faded out by 36 Å, changed the mean-field temperature by a median 1%. It changed those stiffnesses and magnon speeds that we would give as values by a median 3%, and one in ten by over 14%, and it reversed the order's stability against small turns in 9 of the metals."]}, "run_times": {"this_property": ["r²SCAN single point (16 atoms, 32 k-points, spin-polarised, light settings): 25 s on 4 vCPUs (Intel Xeon).", "r²SCAN single point with exchange couplings (16 atoms, 6×6×6 k-mesh, spin-polarised): 9.5 min on 16 vCPUs (Intel Xeon).", "UppASD, classical Heisenberg Monte Carlo temperature scan with the model's ground state and spin waves (2 spins and 282 couplings per cell, supercells of some thousands of spins): 3.1 min on 2 vCPUs (AMD EPYC).", "Together these used 2.7 vCPU-hours."]}}